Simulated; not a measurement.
{"formula": "ZnMn2S4", "space_group": "Fd-3m", "property": "magnetic ground state among collinear orders", "method": {"name": "r²SCAN", "program": "dft", "known_error": "On metals of V to Ni other than oxides and halides in our tests, it told rightly whether a magnet has a net moment or is an antiferromagnet in 82 of 96, made strong magnets' net moments 14% too large on average, and gave moments to 13 of 22 that have no magnetic order. Its competing phases and elements may have used any of our builds. Put on one zero, their energies agreed within 0.13 meV per atom in nine of ten, but about one magnetic run in fifty ended in another state."}, "notes": ["The moments are spins alone, and a site's is that within a sphere whose radius is about 0.4 of its atom's shortest bond.", "The polarisation is averaged over about 0.1 eV.", "Without a U, r²SCAN can turn an insulating sulfide or selenide with moments into a metal, as r²SCAN did GaV₄S₈ in our tests, though most such metals had no gap in HSE06 either.", "r²SCAN can give a metal moments that are too large, or that the real one lacks, and can choose the wrong order."], "caution": "Some of these results are doubtful; see the notes after them.", "values": {"magnetic_order": "ferromagnetic", "kind_of_order_is_decided_in_this_method": true, "net_moment_μB_per_formula_unit": 8.0, "magnetisation_T": 0.72, "site_moments_μB": {"Mn": 3.83, "S": -0.06}, "spin_polarisation_at_fermi_level_percent": 100, "whole_band_gap_of_the_insulating_spin_eV": 1.08, "list_of_orders": [{"order": "parallel spins", "energy_meV_per_magnetic_atom": 0}, {"order": "spins opposed in 2/3 of the Mn–Mn pairs at 3.58 Å and 2/3 at 6.19 Å", "energy_meV_per_magnetic_atom": 49}, {"order": "spins opposed in 1/4 of the Mn–Mn pairs at 3.58 Å and half at 6.19 Å", "energy_meV_per_magnetic_atom": 66}, {"order": "spins opposed in 1/3 of the Mn–Mn pairs at 3.58 Å and 2/3 at 6.19 Å", "energy_meV_per_magnetic_atom": 80}]}, "structure": {"origin_choice": 2, "cell": {"a": 10.114}, "sites": [["Zn", "8a", 0.125, 0.125, 0.125], ["Mn", "16d", 0.5, 0.5, 0.5], ["S", "32e", 0.2579, 0.2579, 0.2579]], "relaxed_in": "r²SCAN", "starting_structure": "a calculated one from the Materials Project"}, "ground_state": {"method": "r²SCAN", "program": "dft", "energy_above_hull_meV_per_atom": 39}, "notes_on_the_results": {"notes": ["By their coarse meshes of k-points, the list's energies can be several meV off.", "This is the lowest state found from five collinear starts. The list's distances and energies, per Mn, are from rougher runs with fewer k-points, on the structure relaxed from parallel spins. With the two compared states relaxed and with the full k-points, the best other state lies 8.8 meV per Mn higher. The list leaves out further states, from +102 up.", "The best other state, which lay at +49 meV per Mn in the rougher runs, has relaxed into a structure that differs from the ground state's by a strain of up to 5.4% and shifts of up to 0.04 Å. A start with parallel spins that is relaxed from there reaches no clearly lower form.", "The Mn ions lie on a symmetry axis and, by a rough count from the net moment, may have their d level partly filled, and no run started from a Jahn–Teller distortion that alternates from ion to ion. So r²SCAN could have missed a gap that needs such a distortion, or an order of the orbitals or charges.", "It is a half-metal, with its gap in the minority spin."]}}